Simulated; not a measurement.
{"formula": "K2AcPuSe4", "space_group": "P2/m", "property": "orbital make-up of the electronic states", "method": {"name": "r²SCAN+rVV10, with Löwdin's projections of the states", "program": "our DFT code", "known_error": "In our tests on 61 crystals, our DFT code and VASP agreed within 0.05 eV on a centre and 1 point on a share nine times in ten, but another choice of orbitals often changes a share by 10 to 60% of itself, and typically moves a centre by 0.1 eV, or by 0.3 for an early metal's d and 0.7 for a metal's p."}, "notes": ["Our DFT code projects the states on free atoms' orbitals, made orthogonal by Löwdin's method, and our own script averages over energy, so counts and shares are approximate.", "A shell's centre is the mean energy of the middle 80% of its filled states, over all its element's atoms, and its marks are the means around their 10% and 90% points. Its count includes its share of the bonds, so a formally empty shell has one too.", "Energies are from the valence-band top, and states are counted down to −12 eV, or −17 for K 3p, Ac 6d, Pu 6d and Se 4p. A shell may have gaps between its marks, so its centre is a mean and needn't be a level. Weight in a distant band can pull a mark far out, and the centre too.", "In reality the 5f states of Pu are much changed by spin–orbit coupling and by correlation, which are left out, so their figures are only a rough guide.", "The shares of the highest filled and the lowest empty state are means over any states that are degenerate with them. Those within 0.3 eV can differ, since a flatter band nearby can outweigh that state.", "The rest of the states lies in shells that aren't named, such as most elements' outer s, or in no orbital, as between the atoms. Most metals' empty p shells aren't projected on, so their neighbours' counts and shares take in part of that weight.", "The d shells of Ac and Pu are wide enough to take in part of the neighbours' states, so their weight in the filled states can be too high.", "The f shell of Ac is empty in the free atom, so its count is mixed in from other states, and its weight in the filled states depends much on the projection.", "These states are calculated without spin–orbit coupling, which would split Se 4p.", "The remaining notes are on the crystal's structure and ground state.", "A partly filled 5f shell has several states in r²SCAN, and a calculation can end in one that is up to 0.1 eV per atom above the lowest, with another gap and another ranking of the magnetic orders.", "r²SCAN puts the filled 5f levels of plutonium too high and the empty ones too low, so the real gap may be much wider than r²SCAN's.", "With spin–orbit coupling a gap in r²SCAN+rVV10 is usually too narrow, so it needn't be nearer the real one than the gap without.", "r²SCAN+rVV10 can choose the wrong magnetic order, or give one to a crystal that really has none."], "caution": "The crystal's structure or ground state is in some doubt; see the notes after the results.", "structure": {"cell": {"a": 7.646, "b": 4.444, "c": 7.967, "beta": 108.78}, "sites": [["K", "1a", 0, 0, 0], ["K", "1e", 0.5, 0.5, 0], ["Ac", "1f", 0, 0.5, 0.5], ["Pu", "1g", 0.5, 0, 0.5], ["Se", "2m", 0.2526, 0, 0.7199], ["Se", "2n", 0.2754, 0.5, 0.2878]], "relaxed_in": "r²SCAN+rVV10", "starting_structure": "a calculated one from the Alexandria database"}, "values": {"filled_shells": {"K 3p": {"electrons_per_atom": 6.0, "centre_eV": -13.83, "lower_mark_eV": -14.1, "upper_mark_eV": -13.5}, "Ac 6d": {"electrons_per_atom": 1.8, "centre_eV": null, "lower_mark_eV": null, "upper_mark_eV": -1.8}, "Ac 5f": {"electrons_per_atom": 0.4, "centre_eV": -2.59, "lower_mark_eV": -10.1, "upper_mark_eV": -1.2}, "Pu 6d": {"electrons_per_atom": 2.0, "centre_eV": null, "lower_mark_eV": null, "upper_mark_eV": -1.9}, "Pu 5f": {"electrons_per_atom": 5.3, "centre_eV": -0.66, "lower_mark_eV": -1.8, "upper_mark_eV": -0.1}, "Se 4p": {"electrons_per_atom": 4.8, "centre_eV": -2.13, "lower_mark_eV": -3.1, "upper_mark_eV": -1.4}}, "shares_within_0.3_eV_of_the_valence_band_top_percent": {"Pu 5f": 91, "Se 4p": 7, "Ac 6d": 1, "the rest": 1}, "shares_within_0.3_eV_of_the_conduction_band_bottom_percent": {"Pu 5f": 91, "Se 4p": 5, "Ac 6d": 2, "Pu 6d": 1, "the rest": 1}, "shares_of_the_highest_filled_state_percent": {"Pu 5f": 54, "Se 4p": 43, "Ac 5f": 2, "the rest": 1}, "shares_of_the_lowest_empty_state_percent": {"Pu 5f": 98, "Ac 6d": 1, "the rest": 1}, "other_spins_edge_below_the_valence_band_top_eV": 1.11, "other_spins_edge_above_the_conduction_band_bottom_eV": 1.05, "top_and_bottom_have_opposite_spins": false}, "ground_state": {"method": "r²SCAN+rVV10", "program": "our DFT code", "energy_above_hull_meV_per_atom": 12, "magnetic_order": "ferromagnetic", "kind_of_order_is_decided_in_this_method": false}, "notes_on_the_results": {"notes": ["Part of Ac 6d lies far down, among the s bands, which pull its lower mark down to −12.1 eV, and can pull its centre too, which comes out at −3.65 eV, so neither is given as a value.", "Part of Pu 6d lies far down, among the s bands, which pull its lower mark down to −12.3 eV, and can pull its centre too, which comes out at −4.06 eV, so neither is given as a value.", "The highest energy at which K 3p holds most of the states is −13.55 eV, and the next band begins 0.85 eV above that.", "The remaining notes are on the crystal's structure and ground state.", "The ground state's moments on plutonium are the spins alone, without the orbital moments that spin–orbit coupling brings. The real moments on plutonium, and their order, may be quite different, or they may vanish.", "The magnetic order is undecided, since the lowest states are too close to rank with confidence."]}, "run_times": {"this_property": ["Our DFT code, r²SCAN+rVV10 single point with density of states (8 atoms, 112 k-points, 832-point k-mesh for the density of states, spin-polarised): 2.8 min on 16 vCPUs (Intel Xeon)."]}}